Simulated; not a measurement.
{"formula": "MnVF6", "space_group": "P-1", "property": "Bader charges", "method": {"name": "r²SCAN+U (U = 1.7 eV on Mn and 1 eV on V), with Bader's analysis of the density", "program": "our DFT code", "known_error": "In our tests on over 100 crystals, our DFT code's and VASP's mean charges of an element differed by 0.01 e in the median, and by about 0.3 e at most, in perchlorates, where our DFT code's match a calculation with all the electrons."}, "notes": ["A Bader charge is not an oxidation state: in a salt it's usually smaller, and in an alloy it also counts how the atoms share the space.", "Our own script averages the atoms' charges, and gives any maximum of the density on a bond between two like atoms of a non-metal or metalloid to those atoms.", "The remaining notes are on the crystal's structure and ground state.", "The crystal's structure is within 0.1 Å of space group R-3.", "In our tests on five chlorides and bromides, the gap in r²SCAN with a U was up to 1.5 eV too narrow. We have tested no fluoride, whose gap may be several eV too narrow.", "r²SCAN+U can choose the wrong magnetic order, or give one to a crystal that really has none."], "values": {"mean_charges_e": {"Mn": 1.73, "V": 2.45, "F": -0.7}, "mean_basin_volumes_Å3": {"Mn": 9.7, "V": 6.5, "F": 14.8}}, "structure": {"cell": {"a": 5.118, "b": 5.134, "c": 5.472, "alpha": 62.54, "beta": 62.11, "gamma": 60.4}, "sites": [["Mn", "1a", 0, 0, 0], ["V", "1h", 0.5, 0.5, 0.5], ["F", "2i", 0.1451, 0.733, 0.7368], ["F", "2i", 0.2704, 0.6183, 0.2642], ["F", "2i", 0.3885, 0.1507, 0.7319]], "relaxed_in": "r²SCAN+U (U = 1.7 eV on Mn and 1 eV on V)", "starting_structure": "a calculated one from the Alexandria database"}, "ground_state": {"method": "r²SCAN+U", "program": "our DFT code", "energy_above_hull_meV_per_atom": 0, "magnetic_order": "antiferromagnetic"}, "run_times": {"this_property": ["Our DFT code, r²SCAN+U single point with Bader charges (16 atoms, 192 k-points, spin-polarised): 40 s on 16 vCPUs (AMD EPYC)."]}}